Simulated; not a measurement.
{"formula": "BaSeF", "space_group": "C2/m", "property": "band gap", "method": {"name": "HSE06, without phonons or spin–orbit coupling, but for the values that name the coupling", "program": "dft", "known_error": "In our tests on 150 semiconductors to which it gave 1 to 4 eV, HSE06 missed the measured gap by 0.3 eV on average, and was up to about 1 eV too narrow in ionic ones."}, "notes": ["HSE06's band edges were sought on its k-mesh, at points where the ground state's bands lie at or near their edges, and where its own levels pointed to a narrower gap. So a place that symmetry doesn't fix is usually taken from those bands, and is only rough.", "Coordinates of k are in the reciprocal axes of the conventional cell."], "values": {"band_gap_eV": 2.94, "gap_type": "indirect", "valence_top_at": "near k = (0.52, 0, 0.15)", "conduction_bottom_at": "near k = (0.62, 0, −0.39)", "least_direct_gap_eV": 2.98, "least_direct_gap_at": "near k = (0.62, 0, −0.39)", "band_gap_with_spin_orbit_eV": 2.92}, "structure": {"cell": {"a": 6.273, "b": 6.371, "c": 7.453, "beta": 103.78}, "sites": [["Ba", "4i", 0.2073, 0, 0.8008], ["Se", "4i", 0.348, 0, 0.3702], ["F", "4g", 0, 0.238, 0]], "relaxed_in": "r²SCAN+rVV10", "starting_structure": "a calculated one, made by putting other elements into a structure from the Materials Project or the Crystallography Open Database and relaxing it with the learned potential PET-OMat"}, "ground_state": {"method": "r²SCAN+rVV10", "program": "dft", "energy_above_hull_meV_per_atom": 0, "band_gap_eV": 2.15, "magnetic_order": "none"}, "notes_on_the_results": {"notes": ["The gap with spin–orbit coupling is HSE06's, less the 0.02 eV that the coupling takes from the gap in r²SCAN on this structure."]}, "run_times": {"this_property": ["HSE06 single point with band energies (6 atoms, 75 k-points, bands at 8 k-points): 17 s on 16 vCPUs (Intel Xeon).", "r²SCAN single point, 2 runs (6 atoms): 6 s (75 k-points) and 12 s (300 k-points) on 4 vCPUs (AMD EPYC).", "r²SCAN single point with band energies, 3 runs (6 atoms, 75 k-points): from 7 s (bands at 31 k-points) to 14 s (bands at 151 k-points) on 4 vCPUs (AMD EPYC), summing to 30 s.", "r²SCAN+SOC single point with band energies (6 atoms, 75 k-points, with a search for the band edges over many further k-points): 8 s on 16 vCPUs (AMD EPYC).", "Together these used 9.9 vCPU-minutes.", "Of these, the runs added for a study of the band edges with spin–orbit coupling (methods run: r²SCAN, r²SCAN+SOC) used 5.3 vCPU-minutes.", "A calculation may also rest on runs that weren't added for it."]}}